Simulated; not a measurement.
{"formula": "MnSn2SbSe5", "space_group": "Cmc2_1", "property": "electric field gradients and quadrupole couplings", "method": {"name": "r²SCAN+rVV10", "program": "dft", "known_error": "In our tests on 74 crystals, none a known magnet or with a U, 83 quadrupole couplings lay typically 10% from the measured ones, but small ones can be far off, and in four salts with nearly degenerate d orbitals Fe's Mössbauer splittings were mostly 1.6 to 3 times too large."}, "notes": ["The gradients are for atoms at rest. Vzz is the tensor's principal value of largest size. A coupling is the size of eQVzz/h, for the isotope's tabulated quadrupole moment Q (Stone, IAEA, INDC(NDS)-0833, 2021). A site's number counts its element's sites in the structure's order.", "Spin–orbit coupling is left out, which can move the gradients at and beside Sn and Sb. In our tests it moved some heavy elements' by next to nothing, and Bi's in Bi₂Se₃ by over half.", "The gradients are those of the magnetic state, whose order, uneven filling of the orbitals or slight distortion can give a site a gradient or an asymmetry that the structure's symmetry forbids. Where it makes a site's atoms differ, the largest is given. An NQR line leaves out the hyperfine field of that order, which would split it.", "The remaining notes are on the crystal's structure and ground state.", "r²SCAN+rVV10 can choose the wrong magnetic order, or give one to a crystal that really has none."], "caution": "Some of these results are doubtful; see the notes after them.", "values": {"sites": {"Mn": {"Vzz_1e21_V_per_m2": 1.75, "asymmetry": 0.96, "isotope": "55Mn", "quadrupole_coupling_size_MHz": 13.9, "highest_NQR_line_MHz": 3.71}, "Sn1": {"Vzz_1e21_V_per_m2": 15.7, "asymmetry": 0.55}, "Sn2": {"Vzz_1e21_V_per_m2": -6.08, "asymmetry": 0.53}, "Sb": {"Vzz_1e21_V_per_m2": -8.17, "asymmetry": 0.14, "Vzz_axis": "at 14° to its shortest bond (to Se)", "isotope": "121Sb", "quadrupole_coupling_size_MHz": 107, "highest_NQR_line_MHz": 32.0}, "Se1": {"Vzz_1e21_V_per_m2": -8.62, "asymmetry": 0.19}, "Se2": {"Vzz_1e21_V_per_m2": 9.66, "asymmetry": 0.76}, "Se3": {"Vzz_1e21_V_per_m2": 6.86, "asymmetry": 0.43}, "Se4": {"Vzz_1e21_V_per_m2": -4.57, "asymmetry": 0.28}, "Se5": {"Vzz_1e21_V_per_m2": 15.7, "asymmetry": 0.6}}}, "structure": {"cell": {"a": 4.024, "b": 17.89, "c": 12.804}, "sites": [["Mn", "4a", 0, 0.0339, 0], ["Sn", "4a", 0, 0.3725, 0.1682], ["Sn", "4a", 0, 0.3916, 0.781], ["Sb", "4a", 0, 0.2832, 0.4576], ["Se", "4a", 0, 0.021, 0.676], ["Se", "4a", 0, 0.0979, 0.4347], ["Se", "4a", 0, 0.156, 0.0934], ["Se", "4a", 0, 0.2354, 0.8033], ["Se", "4a", 0, 0.4226, 0.3908]], "relaxed_in": "r²SCAN+rVV10", "starting_structure": "a calculated one from the Alexandria database"}, "ground_state": {"method": "r²SCAN+rVV10", "program": "dft", "energy_above_hull_meV_per_atom": 66, "magnetic_order": "antiferromagnetic"}, "notes_on_the_results": {"notes": ["Among the atoms of Sb, Vzz lies along 2 different directions.", "By Löwdin's projections, Sb's p orbital along the axis of Vzz holds 0.86 electrons, and the two across it 0.81 each on average. These counts move charge from anions to cations, so they compare only between sites with like neighbours, and to about 0.03 electron. In our tests an imbalance of under 0.2 electron followed the gradient poorly.", "Where the asymmetry is near 1, Vzz's sign and axis say little.", "The remaining notes are on the crystal's structure and ground state.", "The ground state's band edges weren't searched for again with spin–orbit coupling, so its gap with that may be too wide.", "Calculated moments can open a gap as narrow as this crystal's in one that is really a metal, as r²SCAN's do in TaSe₂, though a real gap may also be wider."]}, "run_times": {"this_property": ["r²SCAN+rVV10 single point with electric field gradients (36 atoms, 72 k-points, spin-polarised): 4.7 min on 16 vCPUs (AMD EPYC).", "r²SCAN+rVV10 single point (36 atoms, 72 k-points, spin-polarised): 4.7 min on 16 vCPUs (AMD EPYC).", "Together these used 2.5 vCPU-hours."]}}